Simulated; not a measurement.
{"formula": "CaPd5", "space_group": "P6/mmm", "property": "surface energy and work function", "of": {"face": "(0 0 0 1)", "terminations": ["3 Pd, with CaPd2 at 2.21 Å beneath it as cut", "CaPd2, with 3 Pd at 2.21 Å beneath it as cut"]}, "method": {"name": "r²SCAN on a slab", "program": "dft", "known_error": "In our r²SCAN tests, work functions were 0.2 eV too low on average and up to 0.7 (37 faces of 16 crystals), and five elements' mean surface energies within 21% of measurement; compounds' are untested."}, "notes": ["The surface stress is rough: in our test on one face of a metal, it went from 0.8 to 1.9 N/m with the mesh and the thickness.", "The cut breaks 24.7 Ca–Pd (3.45 Å) and 24.7 Pd–Pd (2.69 Å) bonds per nm², for the two new faces together.", "The slab's two sides differ, so its energy and stress are their means, and any pair of numbers is in the order of the terminations.", "The slab is bare and stoichiometric. A learned potential (PET-OMat) chose its cut and starting positions, from which r²SCAN relaxed it, with its middle held. A reconstruction may have been missed, and no other thickness was tried."], "caution": "The crystal's structure or ground state is in some doubt; see the notes after the results.", "values": {"mean_surface_energy_J_per_m2": 1.45, "work_function_eV": [5.04, 4.15], "mean_tensile_surface_stress_averaged_over_directions_N_per_m": 1.2, "outer_atoms_move_out_from_slab_middle_A": [{"Pd": -0.03}, {"Ca": -0.49, "Pd": 0.06}]}, "structure": {"cell": {"a": 5.298, "c": 4.417}, "sites": [["Ca", "1a", 0, 0, 0], ["Pd", "2c", "1/3", "2/3", 0], ["Pd", "3g", 0.5, 0, 0.5]], "relaxed_in": "r²SCAN", "starting_structure": "a calculated one from the Materials Project", "slab": {"atoms": 24, "thickness_A": 17.7, "surface_cell": {"a": 5.3, "b": 5.3, "gamma": 120.0}}}, "ground_state": {"method": "r²SCAN", "program": "dft", "energy_above_hull_meV_per_atom": 8, "magnetic_order": "none"}, "notes_on_the_results": {"notes": ["The remaining notes are on the crystal's structure and ground state.", "Learned potentials relaxed some other structures of this formula and put them higher, and DFT didn't calculate them, so one may still be lower."]}, "run_times": {"this_property": ["The learned potential PET-OMat, first guess at the structure, which DFT may not use (6 atoms): 9 s on 4 vCPUs (AMD EPYC).", "The learned potential PET-OMat, screening and relaxations of candidate slabs, 3 runs (at most 112 atoms): from 44 s (1 face) to 5.9 min (12 faces) on 16 vCPUs, summing to 7.9 min.", "r²SCAN relaxation in a fixed cell (18 atoms, 63 k-points, cell with vacuum, 4 steps): 48 s on 4 vCPUs (AMD EPYC 9R45).", "r²SCAN relaxation in a fixed cell, 4 runs (cell with vacuum): from 21 s (24 atoms, 49 k-points, 5 steps) to 3.1 min (60 atoms, 21 k-points, 5 steps) on 16 vCPUs (AMD EPYC), summing to 6.3 min.", "r²SCAN single point, 4 runs: from 14 s (6 atoms, 1,815 k-points) to 2.5 min (18 atoms, 143 k-points, cell with vacuum) on 4 vCPUs, summing to 4.5 min.", "r²SCAN single point, 5 runs: from 23 s (24 atoms, 121 k-points, cell with vacuum) to 3.7 min (60 atoms, 55 k-points, cell with vacuum) on 16 vCPUs (AMD EPYC), summing to 9.3 min.", "Together these used 6.6 vCPU-hours.", "These runs were for 5 cuts of its faces together."]}}